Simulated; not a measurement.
{"formula": "Na2UO2Se2", "space_group": "C2/m", "property": "band gap", "method": {"name": "HSE06, without phonons or spin–orbit coupling, but for the values that name the coupling", "program": "dft", "known_error": "In our three tests on gaps that end in an empty f level, HSE06 without spin–orbit coupling lay 0 to 1.1 eV above the measured optical gap."}, "notes": ["HSE06's band edges were sought on its k-mesh, at points where the ground state's bands lie at or near their edges, and where its own levels pointed to a narrower gap. So a place that symmetry doesn't fix is usually taken from those bands, and is only rough.", "The change that spin–orbit coupling makes to the gap is from HSE06 made self-consistent with it.", "Coordinates of k are in the reciprocal axes of the conventional cell."], "values": {"band_gap_eV": 1.93, "gap_type": "indirect", "valence_top_at": "near k = (0, 0.37, 0)", "conduction_bottom_at": "zone-boundary point k = (0.5, 0.5, −0.5)", "least_direct_gap_eV": 2.04, "least_direct_gap_at": "near k = (0, 0.44, 0)", "band_gap_with_spin_orbit_eV": 1.61, "least_direct_gap_with_spin_orbit_eV": 1.67}, "structure": {"cell": {"a": 11.919, "b": 4.132, "c": 7.035, "beta": 122.43}, "sites": [["Na", "4i", 0.1955, 0, 0.7366], ["U", "2a", 0, 0, 0], ["O", "4i", 0.1715, 0, 0.0645], ["Se", "4i", 0.4368, 0, 0.6856]], "relaxed_in": "r²SCAN", "starting_structure": "a calculated one from the Alexandria database"}, "ground_state": {"method": "r²SCAN", "program": "dft", "energy_above_hull_meV_per_atom": 32, "band_gap_eV": 1.12, "band_gap_with_spin_orbit_eV": 0.83, "magnetic_order": "none"}, "run_times": {"this_property": ["HSE06 single point with band energies, 2 runs (7 atoms): 38 s (36 k-points, bands at 3 k-points) and 2.7 min (108 k-points, bands at 8 k-points) on 16 vCPUs (Intel Xeon).", "HSE06+SOC single point with band energies (7 atoms, 36 k-points, bands at 3 k-points): 2.9 min on 16 vCPUs (AMD EPYC).", "Together these used 99 vCPU-minutes."]}}